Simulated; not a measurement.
{"formula": "GdScS3", "space_group": "Pnma", "property": "the band gap in LAK, TASK, mTASK or HLE17, semilocal stand-ins for a hybrid", "method": {"name": "a meta-GGA made for gaps, starting from the crystal as relaxed in r²SCAN", "program": "VASP 6.6.1", "settings": {"functional": "HLE17"}, "run_in": "HLE17", "in_general": "Each meta-GGA is self-consistent on the ground state's structure and magnetic order, without spin–orbit coupling. Against measured gaps, our mean signed errors for s–p semiconductors and for insulators over 4.5 eV were: TASK +0.1 and −0.5 eV, mTASK +0.4 and +0.5, LAK −0.2 and −2.4, HLE17 −0.3 and −1.7, and r²SCAN −0.6 and −2.5. All were low for oxides with empty d shells, and TASK averaged −0.7 in oxides and fluorides. VASP gives the levels, and our own scripts find the band edges. Any check in GPAW calls Libxc through a wrapper of our own for LAK and HLE17, and makes some of its PAW files afresh.", "caveats": ["In an insulator, potentials of this kind put the f levels of Gd too near the Fermi level. So a real gap that involves them usually comes out too small, and is often missing where the shell holds electrons.", "HLE17's authors scaled its exchange and correlation empirically, partly to match semiconductors' measured band gaps, and this crystal may have been among those used."]}, "notes": ["In an insulator, potentials of this kind put the f levels of Gd too near the Fermi level. So a real gap that involves them usually comes out too small, and is often missing where the shell holds electrons."], "values": {"band_gap_in_HLE17_in_eV": 0.48, "excess_of_the_least_direct_gap_over_the_band_gap_in_HLE17_in_eV": 0}, "structure": {"cell": {"a": 7.055, "b": 9.525, "c": 6.418}, "sites": [["Gd", "4c", 0.0993, 0.25, 0.4611], ["Sc", "4a", 0, 0, 0], ["S", "4c", 0.4549, 0.25, 0.6396], ["S", "8d", 0.1855, 0.5681, 0.6769]], "relaxed_in": "r²SCAN", "starting_structure": "a measured one from the Crystallography Open Database"}, "notes_on_the_results": {"notes": ["Band gap in HLE17, by VASP, on the structure and in the magnetic order that r²SCAN gave: 0.48 eV, direct, at Γ.", "Band gap in r²SCAN itself, by our DFT code in the ground state: 2.09 eV, direct, at Γ.", "Moments within atomic spheres in HLE17: Gd 6.83 μB (r²SCAN has 6.97)."]}, "run_times": {"this_calculation": ["VASP, HLE17 ground state and band-edge search, including its r²SCAN start (20 atoms, 24 k-points, spin-polarised): 62 min on 16 vCPUs (AMD EPYC)."]}}